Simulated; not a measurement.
{"formula": "Na3AgO2", "space_group": "Ibam", "property": "self-trapping of a carrier as a small polaron", "of": {"carrier": "electron"}, "method": {"name": "r²SCAN supercell at one k-point, searched from several distortions in PBEsol, with the carrier's self-interaction avoided by taking its energy from an orbital of the distorted, neutral cell and its forces from a run with a twentieth of it", "program": "VASP 6.6.1, with our DFT code for the permittivities", "known_error": "In 34 cases in oxides and halides, of which only three were free holes, it agreed with measurement on whether a carrier traps itself."}, "notes": ["A starting distortion around a single atom was calculated for Ag and Na, and for no other element.", "The remaining notes are on the crystal's structure and ground state.", "r²SCAN puts Cu's and Ag's filled d levels too high, so such a compound's gap is typically 0.8 to 1.5 eV too narrow, and can close."], "caution": "The crystal's structure or ground state is in some doubt; see the notes after the results.", "values": {"trapping_energy_eV": 0.0}, "structure": {"cell": {"a": 5.432, "b": 10.843, "c": 5.882}, "sites": [["Na", "4a", 0, 0, 0.25], ["Na", "8g", 0, 0.2604, 0.25], ["Ag", "4d", 0.5, 0, 0], ["O", "8j", 0.2258, 0.1353, 0]], "relaxed_in": "r²SCAN", "starting_structure": "a measured one from the Crystallography Open Database"}, "ground_state": {"method": "r²SCAN", "program": "our DFT code", "energy_above_hull_meV_per_atom": 0, "magnetic_order": "none"}, "notes_on_the_results": {"notes": ["The supercell has 60 atoms, and its images lie 10.2 Å apart. In that cell, at one mean-value k-point, away from Γ, VASP relaxed four starting distortions with PBEsol, in which none bound the electron, and then the likeliest of them with r²SCAN. In r²SCAN, at that k-point, the undistorted cell's lowest empty orbital is 41% on Ag, 40% on O and 19% on Na, counting only what lies within spheres about the atoms, which would miss much of it if it is s-like.", "No self-trapped electron was found. From the likeliest starting structure it spread too far to count as localised in both functionals, even when the forces that it exerts on the atoms were artificially increased. So the trapping energy is given as 0. A large polaron, wider than the cell, isn't ruled out.", "The remaining notes are on the crystal's structure and ground state.", "Learned potentials relaxed some other structures of this formula and put them higher, and DFT didn't calculate them, so one may still be lower."]}, "run_times": {"this_property": ["Our DFT code, r²SCAN single point (12 atoms, 72 k-points): 8 s on 4 vCPUs (AMD EPYC).", "Our DFT code, r²SCAN DFPT Γ-point phonons, permittivity and Born charges with their ground state (12 atoms, 96 k-points, further k-points of its own for the field's response): 38 s on 16 vCPUs (AMD EPYC)."]}}